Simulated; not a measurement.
{"formula": "Na3Cu2O4", "space_group": "P2_1/c", "property": "effective masses", "method": {"name": "r²SCAN without spin–orbit coupling or phonons, as the bare bands' conductivity masses, averaged over each edge's carriers at 300 K", "program": "The DFT code and BoltzTraP2 26.3.1", "known_error": "We have no test on magnets or on bands as narrow as its holes', whose masses depend strongly on the functional, and whose real carriers often hop as small polarons."}, "notes": ["A carrier's mass is the harmonic mean over directions.", "The distance to the next band is the least at one k-point, among the states within 0.1 eV of the edge.", "The moments are held in their order, which a real crystal may have lost at 300 K. Another order, even of nearly the same energy, can halve or double a heavy mass.", "Values are capped at 50 mₑ. A heavier mass is only rough, and the interpolation's noise can make it far too light.", "The remaining notes are on the crystal's structure and ground state.", "r²SCAN can choose the wrong magnetic order, or give one to a crystal that really has none."], "caution": "Some of these results are doubtful; see the notes after them.", "structure": {"cell": {"a": 5.641, "b": 11.023, "c": 8.227, "beta": 112.77}, "sites": [["Na", "4e", 0.1031, 0.0811, 0.3785], ["Na", "4e", 0.1082, 0.698, 0.8764], ["Na", "4e", 0.134, 0.1097, 0.9533], ["Cu", "4e", 0.4653, 0.5799, 0.2243], ["Cu", "4e", 0.4976, 0.6685, 0.736], ["O", "4e", 0.2381, 0.0567, 0.6945], ["O", "4e", 0.2368, 0.7182, 0.1706], ["O", "4e", 0.274, 0.5438, 0.7122], ["O", "4e", 0.2821, 0.206, 0.2342]], "relaxed_in": "r²SCAN", "starting_structure": "a calculated one from the Materials Project"}, "values": {"electron_mass_mₑ": 1.2, "electron_masses_by_direction_mₑ": {"along b": 0.61, "at 6° from a": 1.2, "at 6° from the normal to the ab plane": 8.0}, "electron_density_of_states_mass_mₑ": 1.7, "effective_density_of_conduction_states_at_300_K_per_cm3": 5.7e+19, "distance_to_the_next_conduction_band_of_its_spin_eV": 0.0, "hole_mass_mₑ": 6.0, "hole_masses_by_direction_mₑ": {"along b": 2.1, "at 2° from a": "over 50", "at 2° from the normal to the ab plane": "over 50"}, "hole_density_of_states_mass_mₑ": 17, "effective_density_of_valence_states_at_300_K_per_cm3": 1.7e+21, "distance_to_the_next_valence_band_of_its_spin_eV": 0.0}, "ground_state": {"method": "r²SCAN", "program": "dft", "energy_above_hull_meV_per_atom": 0, "magnetic_order": "antiferromagnetic"}, "notes_on_the_results": {"notes": ["Holes: 2.09 mₑ along b, 55 at 2° from a and 310 at 2° from the normal to the ab plane, with a harmonic mean of 5.99. Their density-of-states mass, with all bands and valleys, is 16.7 mₑ. Two bands of one spin meet at the edge, to within 5 meV.", "The gap of these bands, 0.21 eV, is well under HSE06's, 1.84, but HSE06 can overstate the gaps of such compounds, so either may be the nearer.", "The real crystal may be a metal, without these band edges.", "The magnetic cell is twice as large as the crystal's primitive cell. That folds the bands, so the next band can be the same one, brought from another wavevector.", "The remaining notes are on the crystal's structure and ground state.", "Against the structure on which the magnetic orders were first compared, the lowest one's relaxation shifts atoms by up to 0.06 Å.", "Without a U, the gap in r²SCAN of a compound with moments on an open d shell can be several times too narrow."]}, "run_times": {"this_property": ["r²SCAN single point with band energies, 9 runs (72 atoms, 120 k-points, spin-polarised): from 1.8 min (bands at 1 k-point) to 8.4 min (bands at 160 k-points) on 16 vCPUs (AMD EPYC), summing to 46 min.", "BoltzTraP2, band interpolation and Boltzmann transport (72 atoms, 16 bands, 401 irreducible k-points): 4 s on 4 vCPUs (AMD EPYC).", "Together these used 12 vCPU-hours."]}}